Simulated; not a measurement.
{"formula": "HfTiCo2Ir2Zn2", "space_group": "P-4m2", "property": "electric field gradients and quadrupole couplings", "method": {"name": "r²SCAN", "program": "dft", "known_error": "These runs use the DFT code's usual PAW data, as the ground state did."}, "notes": ["The gradients are for atoms at rest. Vzz is the tensor's principal value of largest size. A coupling is the size of eQVzz/h, for the isotope's tabulated quadrupole moment Q (Stone, IAEA, INDC(NDS)-0833, 2021). A site's number counts its element's sites in the structure's order.", "Spin–orbit coupling is left out, which can move the gradients at and beside Hf and Ir. In our tests it moved some heavy elements' by next to nothing, and Bi's in Bi₂Se₃ by over half.", "The gradients are those of the magnetic state, whose order, uneven filling of the orbitals or slight distortion can give a site a gradient or an asymmetry that the structure's symmetry forbids. Where it makes a site's atoms differ, the largest is given. An NQR line leaves out the hyperfine field of that order, which would split it.", "The remaining notes are on the crystal's structure and ground state.", "r²SCAN puts the magnetic metals Cr, Fe and Co too low in energy beside many of their compounds, so one that has been made can seem unstable, most of all where that element is among its competing phases.", "r²SCAN can give a metal moments that are too large, or that the real one lacks, and can choose the wrong order."], "caution": "Some of these results are doubtful; see the notes after them.", "structure": {"cell": {"a": 4.303, "c": 6.044}, "sites": [["Hf", "1a", 0, 0, 0], ["Ti", "1c", 0.5, 0.5, 0.5], ["Co", "2g", 0, 0.5, 0.2601], ["Ir", "2g", 0, 0.5, 0.7395], ["Zn", "1b", 0.5, 0.5, 0], ["Zn", "1d", 0, 0, 0.5]], "relaxed_in": "r²SCAN", "starting_structure": "a calculated one from the Open Quantum Materials Database"}, "values": {"sites": {"Hf": {"Vzz_1e21_V_per_m2": -1.1, "asymmetry": 0.46, "isotope": "177Hf", "quadrupole_coupling_size_MHz": 89.5, "highest_NQR_line_MHz": 18.8}, "Ti": {"Vzz_1e21_V_per_m2": -0.31, "asymmetry": 0.89, "isotope": "49Ti", "quadrupole_coupling_size_MHz": 1.87, "highest_NQR_line_MHz": 0.368}, "Co": {"Vzz_1e21_V_per_m2": 0.61, "asymmetry": 0.53, "isotope": "59Co", "quadrupole_coupling_size_MHz": 6.19, "highest_NQR_line_MHz": 1.29}, "Ir": {"Vzz_1e21_V_per_m2": -1.23, "asymmetry": 0.47, "Vzz_axis": "along c (towards a neighbouring Co)", "isotope": "191Ir", "quadrupole_coupling_size_MHz": 24.3, "highest_NQR_line_MHz": 12.6}, "Zn1": {"Vzz_1e21_V_per_m2": -0.2, "asymmetry": 0.76, "isotope": "67Zn", "quadrupole_coupling_size_MHz": 0.584, "highest_NQR_line_MHz": 0.161}, "Zn2": {"Vzz_1e21_V_per_m2": -0.07, "asymmetry": 0.56, "isotope": "67Zn", "quadrupole_coupling_size_MHz": 0.196, "highest_NQR_line_MHz": 0.056}}}, "ground_state": {"method": "r²SCAN", "program": "dft", "energy_above_hull_meV_per_atom": 48, "magnetic_order": "antiferromagnetic"}, "notes_on_the_results": {"notes": ["By Löwdin's projections in the DFT code, Ir's d orbitals hold 8.21 electrons, and dxy + dx²−y² − (dxz + dyz)/2 − dz² is 0.00, with z along the axis of Vzz. These counts move charge from anions to cations, so they compare only between sites with like neighbours, and to about 0.03 electron. A positive imbalance makes Vzz more positive, but uneven p orbitals, which aren't counted, often outweigh it.", "The gradient at Ir is less sure than the known error says.", "At Hf, Ti, Co, Zn1 and Zn2, a coarser mesh of k-points may change the gradient by up to a quarter, or by 0.04 × 10²¹ V/m² where it is small.", "Where the asymmetry is near 1, Vzz's sign and axis say little."]}, "run_times": {"this_property": ["r²SCAN single point with electric field gradients (16 atoms, 864 k-points, spin-polarised): 6.5 min on 16 vCPUs (Intel Xeon).", "r²SCAN single point with electric field gradients on a coarser k-mesh as a check (16 atoms, 432 k-points, spin-polarised): 1.8 min on 16 vCPUs (Intel Xeon).", "r²SCAN single point (16 atoms, 400 k-points, spin-polarised): 2.8 min on 16 vCPUs (AMD EPYC).", "Together these used 3.0 vCPU-hours."]}}